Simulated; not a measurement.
{"formula": "PdP4", "space_group": "C2/c", "property": "relaxed structure and formation energy", "method": {"name": "r²SCAN", "program": "dft", "known_error": "On compounds other than oxides and halides in our tests, it missed measured formation enthalpies by 0.06 eV per atom and volumes by 1.6% on average. Its competing phases and elements may have used any of our builds. Put on one zero, their energies agreed within 0.13 meV per atom in nine of ten, but about one magnetic run in fifty ended in another state."}, "notes": ["DFT took every step of the relaxation. No distortion of lower symmetry was looked for, except any that an order of spins or orbitals brings, so the crystal may be unstable against one.", "The hull is built from a list of measured and predicted phases of these elements, in the same method. Most of those were relaxed by a learned potential and then loosely by DFT, which in a few left the potential's cell as it was.", "In our tests the cohesive energies of 22 transition metals missed by 0.4 eV per atom on average, and a compound carries its elements' errors in proportion.", "The states at the Fermi level are averaged over about 0.1 eV.", "A label such as P1 counts that element's sites, in the structure's order.", "The formation energy is relative to fcc Pd (ferromagnetic in r²SCAN, unlike the real metal; the moments lower that metal by about 10 meV per Pd atom) and black P (measured enthalpies usually start from red P or else from white P, which lies higher)."], "caution": "Some of these results are doubtful; see the notes after them.", "values": {"formation_energy_eV_per_atom": -0.179, "energy_above_hull_meV_per_atom": 119, "cohesive_energy_eV_per_atom": 3.71, "band_gap_eV": 0.0, "states_at_fermi_level_per_eV_per_atom": 0.47, "unenhanced_sommerfeld_coefficient_mJ_per_K2_per_mol_of_atoms": 1.11, "density_g_per_cm3": 4.42, "volume_Å3_per_atom": 17.31, "magnetic_order": "none", "dimensions_of_bonding": 3, "is_polar": false, "nearest_neighbours_Å": {"P–P": 2.19, "Pd–P": 2.4}, "neighbours": {"Pd": "6 P (2 at 2.40, 2 at 2.49 and 2 at 2.57 Å) [PdP₆ octahedron, angles 86 to 94°]", "P1": "2 P at 2.19 and 2.23 Å (97° apart) and 2 Pd at 2.49 and 2.57 Å", "P2": "3 P (1 at 2.22, 1 at 2.23 and 1 at 2.25 Å) and 1 Pd at 2.40 Å"}, "shortest_distances_of_other_pairs_Å": {"Pd–Pd": 3.7}, "lowest_mixture_of_other_formulas": [{"formula": "PdP2", "space_group": "C2/c", "share_of_atoms": 0.6, "formation_energy_eV_per_atom": -0.497, "structure_is_from": "the Materials Project"}, {"formula": "P", "share_of_atoms": 0.4}], "energy_above_that_mixture_meV_per_atom": 119}, "structure": {"cell": {"a": 5.353, "b": 11.011, "c": 6.347, "beta": 112.3}, "sites": [["Pd", "4e", 0, 0.0866, 0.25], ["P", "8f", 0.2206, 0.422, 0.3193], ["P", "8f", 0.2236, 0.2582, 0.8157]], "relaxed_in": "r²SCAN", "before_relaxation": {"source": "a calculated one from the Open Quantum Materials Database", "space_group": "C2/c", "cell": {"a": 5.383, "b": 11.12, "c": 6.345, "beta": 112.86}, "sites": [["Pd", "4e", 0, 0.0881, 0.25], ["P", "8f", 0.2229, 0.423, 0.3193], ["P", "8f", 0.224, 0.2573, 0.8151]]}}, "notes_on_the_results": {"notes": ["Through its 6 P, Pd shares edges with 2 Pd.", "Started from a learned potential's guess instead, DFT relaxes the crystal into another form, which isn't clearly lower.", "Another structure of this formula, one from Alexandria in space group P2_1/c, lies 69 meV per atom below the crystal. That structure has a formation energy of −0.248 eV per atom and 17.0 Å³ per atom, and is listed with 10 atoms in its primitive cell. On its own mesh of k-points, that structure's gap is zero in r²SCAN.", "No lower state came from starting with parallel or opposed spins."]}, "run_times": {"relaxation_and_ground_state": ["The learned potential PET-MAD, first guess at the structure, which DFT may not use (10 atoms): 19 s on 4 vCPUs (AMD EPYC).", "r²SCAN single point, 5 runs (10 atoms): from 6 s (240 k-points, light settings) to 15 s (48 k-points, spin-polarised) on 4 vCPUs, summing to 48 s.", "r²SCAN single point, 16 runs: from 6 s (10 atoms, 192 k-points, spin-polarised, light settings) to 21 s (20 atoms, 120 k-points, spin-polarised, light settings) on 16 vCPUs (Intel Xeon), summing to 3.9 min.", "r²SCAN relaxation, 4 runs (10 atoms): from 7 s (100 k-points, 5 steps) to 27 s (240 k-points, 8 steps) on 16 vCPUs (Intel Xeon), summing to 69 s.", "r²SCAN single point with band energies (10 atoms, 288 k-points, bands at 366 k-points): 15 s on 16 vCPUs (Intel Xeon).", "Together these used 89 vCPU-minutes."]}}